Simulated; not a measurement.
{"film": "Ni", "face": "Ni(111)", "precursor": "Ni(CO)4", "co_reactants": ["HI", "H2"], "about": "A calculated cycle of thermal atomic layer deposition (ALD), in growth on one face of the film itself, so it says nothing of nucleation on another material. Its values are calculated, and use a measurement only where they say so. The precursor and the process may never have been tried, and volatility wasn't calculated. * marks an adsorbed species, (g) a gas and (s) a solid. Formulas show which atoms are joined, and no multiple bonds.", "caveat": "In rev-vdW-DF2's tests of this slab with Cl, CO and an adatom, a finer k-mesh than the energies' moved an energy of adsorption by up to 0.01 eV (0.8%), a wider cell (where the site was the same) by 0.007 eV (0.4%), and more held layers by 0.01 eV (0.6%), where the percentages are of those energies' mean size. r²SCAN+rVV10 makes the clean slab a stronger magnet than rev-vdW-DF2 does (0.81 μB an atom against 0.65), and can stand apart on it: counted from CH₄ and H₂, it puts a C atom 0.48 eV higher, against at most 0.13 on the pure metals without spin.", "series": ["Thermal ALD on Ni(111) with HI and then H2, in which the metal's precursor changes", "Thermal ALD on Ni(111) from Ni(CO)4, in which the co-reactant changes", "Thermal ALD from Ni(CO)4 and HI and then H2, in which the film or its face changes"], "conditions": "Ni(CO)4 at 10 Pa for 2 s, then HI at 100 Pa for 10 s, then H2 at 100 Pa for 10 s, each followed by 5 s in vacuum.", "method": {"slab": "The slab was cut from the crystal at rev-vdW-DF2's lattice (a = 3.497 Å), and is 6.1 Å thick, with its lowest 50% of atoms held. It's a magnet in rev-vdW-DF2, with up to 0.7 μB on an atom, and the learned potentials that proposed its structures take no spin.", "dft": "Plane-wave PAW DFT in our DFT code. Each adsorbed fragment and each step was calculated alone on a slab about 11 to 14 Å wide. Learned potentials proposed poses and paths, and rev-vdW-DF2 gave the structures and the adsorbates' harmonic vibrations. r²SCAN+rVV10, optB88-vdW and RPBE are single points on those. optB88-vdW is close kin to rev-vdW-DF2, so their agreement shows little. RPBE has no dispersion, and can leave a molecule unbound on those structures, which acts as a false barrier to its landing, so its kinetics means little for bulky precursors.", "network": "The steps were listed by rule: the loss of each ligand, the scissions of small fragments, chosen transfers of H and of ligands, and the ways to volatile products. A step outside that list may be faster. A metal complex or silane that any of our cycles doses is taken only in the pose in which it lands, even where a step makes it on the face. Some have a form that is lower by 0.2 to about 2 eV, so such a step can be far too slow. No step here joins C* to C2*, which can matter. ", "rates": "Harmonic transition-state theory, on the adsorbates' own modes less a saddle's lowest, with those under 50 cm⁻¹ raised to that, and ideal gases with their full entropy. There's no tunnelling, and equivalent paths count once. Diffusion and a molecule's landing in its adsorbed state are assumed to have no barrier. An atom joins or leaves a solid, with no barrier, as a bare adatom. On a flat face a lone one usually lies well above the solid, so the last ligand may leave more easily at a real step or island. A metal atom can also do so with one of the face's O, as at a kink, and in a further run with one halogen. Either can give etching, which may or may not be real. Where DFT's layers of a compound film's own elements, or of Al or Zn, gather into islands, atoms also pass straight between those and the solids, which can speed etching as well as growth, though a step's values are a lone adatom's. Other atoms first have to leave theirs.", "simulation": "Our own mean-field rate equations, with 15 sites a nm² and nothing fitted to measurements, ran from the clean face for up to 100 cycles. Residues can go on building up for thousands, so even a growth that isn't marked as still changing may later fall, or stop. By-products never return, one with a metal, Si or B but no C or H leaves no faster than its vapour pressure in that functional allows (where it isn't also a reactant, and the calculated solids and 100 Pa of O2 can make it up; RPBE's is often many powers of ten above the others', and can give false etching), and the face keeps its structure. In a cycle, residues stay on top and block the face, and a solid that their chemical potentials favour is only noted. The precursor was also run by itself, on the steps that all its cycles on this face share, and once more with its metal's carbides, nitrides, oxides and phosphides free to grow and one atomic layer of the film within reach. Any carbon of its own can also become graphite, with no barrier, in a third such run, and in no other. In those three its own O, and its N except on a nitride, are crowded as its other fragments are. No other solid has a surface of its own, so the model can miss the growth of an oxide that ends a real window. The cycles ended sooner only where they repeated exactly, or were very slow to integrate. Any others are marked as still changing if their deposit varied by over 5% plus 0.005 atoms a nm² in the last 30, unless they swing. A swing's mean can depend on the time steps. Bare foreign adatoms that are under 1e-20 a site name no solid, unless the face also holds islands of them, or bare carbon chains.", "crowding": "A fragment's binding weakens as in DFT's layers of it, or of one with the same two or more atoms other than H, and steeply beyond the densest, which a small cell can make too sharp for a large ligand. Any other, and NH3, is raised by the layer's spreading pressure times its van der Waals footprint, and if it's volatile by at most its binding. Any attraction in DFT's layers is left out, unless single atoms gather into islands. A gas with a calculated vapour pressure counts as volatile above 1e-4 Pa, a sharp switch that can itself start or stop the growth. Only this cycle's own layers lend their curves, so another cycle on this face may crowd the same fragment differently. A molecule that may lie on top of the layer takes almost no room, so one that evaporates slowly can pile up past a layer. A metal complex's saddle is raised as its reactants are, and any other by the mean of its two sides. There are no hydrogen bonds between unlike species, so NH3 and H2O are hindered too much. In 5678 of our rev-vdW-DF2 calculations of a fragment or a saddle in a layer of another, made after this rule was chosen, the mean rise was 0.52 eV, and 0.80 eV by this rule, whose mean error was 0.50 eV (77% of the rises' mean size). 40% of those layers were of O, CO, Cl or F, and 75% on pure metals. A full layer can jam, since a step's products need their whole size in it, which can give a false lack of growth. Growth can be very sensitive to those sizes: making one residue 7% smaller cut one cycle's a hundredfold, and giving fragments that differ only in H their own sizes, in place of one, moved some onsets by over 200 K, in several functionals alike. The model also assumes that H crowds only H, that bare metal atoms crowd only each other, that a co-reactant's own O, N, halogen, Si, B, Al or Zn species crowd only each other (but for O beside a halide or oxide precursor), and that all the rest crowd each other. In DFT's layers those groups do crowd each other. The assumption stands in for a real layer's defects and for reactions on top of it, so the groups' amounts can add up to more than a real face holds. One further run has a single group."}, "checks_against_measurements": ["This model missed our pass mark against published processes (70% of each outcome right, and temperatures within 50 K, better than guessing their median and 75% in order). So did an earlier version, whose cases guided its changes. It ran at its own doses, on flat faces, and is fitted to no case, but wasn't built blind to any. Growth counted, self-limited or not, at any temperature that the paper tried, unless one foreign solid stayed favoured. The figures are rev-vdW-DF2's. Its new cases are too few for a pass. Of 6 processes that grew the metal, it grew it in 3, but all of those are just old cases with one more dose. In 6 that grew an oxide or a nitride, it grew no metal, but nothing else either. For 7 precursors, its temperatures of decomposition were a mean 219 K from the published ones (42% of the absolute temperature; +162 K with its sign), or 120 K (23%; +40 K) if their carbon can become graphite, against 85 K for guessing their median. Many of the published ones are only upper bounds, and one is disputed. On the old cases, which are no test of the changes, it grew the metal in 19 of the 24 that did (RPBE in 4, and rev-vdW-DF2 in 2 if every adsorbate crowds every other), and wrongly in 3 of the 11 that didn't. It was off by 78 K (16%; +58 K) in 18 lowest reported temperatures of growth, against 47 K for guessing, and by 267 K (50%; +255 K) in 8 of decomposition, or 126 K (24%; +37 K) with graphite, against 86 K. Temperatures outside 50 to 650 °C count as those ends, and without graphite 9 of the 15 precursors didn't decompose below 650 °C. Most of the processes that grew the metal burn the ligands of Ru, Rh or Ir, and none confirms the model's growth from a chloride, or of a silicide or an aluminide.", "The model also missed our pass mark on published processes for Co, Cu, Ni, Pt, W and four nitrides, with no silicide or aluminide among them. They were listed beforehand, but the model was then changed after runs on closely related cycles, and a few weren't calculated. In rev-vdW-DF2 it grew the metal in 13 of 15 that did (7 if every adsorbate crowds every other, and 4 in RPBE), though two of those were only a Cu precursor's own decomposition. The count stayed at 13 until more of nitrogen's steps were added, which made it 14, but that came after these results had been seen, so the gain is no test. It grew the metal in just 2 of 12 more that had been set aside as poorer tests. It grew a conducting nitride in 2 of 10 that did, and only from 450 °C. Of 28 that gave an oxide, another nitride or nothing, it wrongly grew the conductor in 11 (4 with that crowding), and nothing in 14. With O₂ or O₃ as the only co-reactant, all 12 processes of Co, Cu, Ni and W really gave oxides, but it gave the metal in 7. It was off by a mean 122 K (23% of the absolute temperature; +89 K with its sign) in 11 lowest reported temperatures of growth, most of all on the nitrides, against 79 K for guessing their median. In 11 temperatures of decomposition, many only bounds and none on Cu or Ni, it was off by 264 K (51%; +264 K), or 135 K (26%; +84 K) with graphite, against 66 K. Those figures count as 650 °C the 2 that didn't grow below that, and the 7 that didn't decompose (1 with graphite).", "Against the tabulated enthalpies of 26 whole reactions of 12 precursors (halides, carbonyls and RuO₄), for each molecule of precursor, the mean absolute error was 1.57 eV (47% of the mean size) in rev-vdW-DF2, 1.59 (47%) in r²SCAN+rVV10, 1.94 (57%) in optB88-vdW and 1.76 (52%) in RPBE. Every one was too far uphill in every method, so the methods' spread doesn't show this error. VASP repeated three of them in all but RPBE, and was a further 0.05 to 0.36 eV uphill (2% to 13% of the error). In rev-vdW-DF2, 93 differences between them of over 0.3 eV (5.1 on average) were 15% off, and 95% had the right sign. So rev-vdW-DF2 missed our pass mark (0.5 eV and 15%). For 3 that burn two precursors' ligands, the mean absolute error was 5.53 eV (8.9% of the mean size) in rev-vdW-DF2, 4.46 (7.1%) in r²SCAN+rVV10, 5.67 (9.1%) in optB88-vdW and 4.88 (7.8%) in RPBE. So rev-vdW-DF2 missed our pass mark (the same).", "Against 15 barriers of small molecules on Ru, Rh, Ir and NiAl, derived from measurements (three are those of functionals that match molecular beams, one of them RPBE), the mean absolute error was 0.41 eV (46% of the mean size) in rev-vdW-DF2, 0.50 (55%) in r²SCAN+rVV10, 0.35 (39%) in optB88-vdW and 0.16 (18%) in RPBE. On average rev-vdW-DF2 put the 7 from the gas 0.56 eV (77%) too low, the 5 splittings on the surface 0.29 eV (31%) too low and the 3 recombinations 0.28 eV (22%) too high. In rev-vdW-DF2, 29 differences between them of over 0.2 eV (0.87 on average) were 58% off, and 86% had the right sign. So rev-vdW-DF2 missed our pass mark (0.2 eV and 25%, with differences under 50% off and 85% right in sign). RPBE met it. Trends between faces are barely tested. No measured case had a halogen, a precursor or a large ligand, or was on Mo or a silicide.", "Against 9 binding energies of H, O and small molecules on Ru, Rh and Ir, derived from measurements, the mean absolute error was 0.33 eV (29% of the mean size) in rev-vdW-DF2, 0.49 (43%) in r²SCAN+rVV10, 0.33 (29%) in optB88-vdW and 0.29 (25%) in RPBE. In rev-vdW-DF2, all of them were too strong. RPBE's error is mostly that of NH₃ and two alkanes, which it binds too weakly or not at all. In rev-vdW-DF2, 7 differences between them of over 0.2 eV (0.61 on average) were 25% off, and 100% had the right sign. So rev-vdW-DF2 missed our pass mark (0.2 eV and 25%, with differences under 50% off and 85% right in sign). Trends between faces are barely tested. No measured case had a halogen, a precursor or a large ligand, or was on Mo or a compound."], "this_network": {"fragments": 43, "steps": {"with a saddle": 60, "with no saddle on their lowest proposed path": 2, "dropped, since a fragment of theirs falls apart by itself": 3}, "layers": 11}, "how_steps_are_given": "Each functional's list is the reaction energy and the barrier (electronic, in eV), and log10 of the rate constant per second at 200, 300 and 400 °C. All are for the bare face, and count from reactants that lie apart, so crowding changes them. A rate is the constant times each reactant's coverage, and a landing's is for one site at its dose's pressure. The bonds and the prefactor are rev-vdW-DF2's, and the prefactor goes with the electronic barrier at 300 °C. The lists of fastest steps rank only scissions, chosen transfers and desorption, and not additions or most other reverse steps, which may be faster.", "cycle": {"simulation": "rev-vdW-DF2's at 75 °C", "outcome": "unlimited growth", "its last cycle's balance for each Ni atom, to two figures, without traces but with side reactions, which an endless supply of gas can make huge": "Ni(CO)4(g) + 74000 HI(g) → Ni(s) + 4 CO(g) + 37000 H2(g) + 37000 I2(g)", "doubt": "For its gases to leave at 75 °C, the model's crowding has to weaken their binding: I2's by at least 2.9 eV. On a real face they may stay, or react in another way.", "route": "One closed route along that cycle's net flows, for one unit of Ni. Others run beside it, so its net reaction needn't be the balance. On balance this route takes up no HI and H2.", "net": {"reaction": "Ni(CO)4(g) → Ni(s) + 4 CO(g)", "electronic energy, and free energy at 200, 300 and 400 °C with each gas at 1 bar, in eV": {"rev-vdW-DF2": [2.85, 0.69, 0.28, -0.12], "r²SCAN+rVV10": [2.96, 0.81, 0.4, 0.0], "optB88-vdW": [2.76, 0.6, 0.19, -0.21], "RPBE": [2.65, 0.5, 0.09, -0.31]}, "agreement": "The functionals agree on the sign at 300 °C, where they differ by up to 0.31 eV, or 129% of its mean size.", "by_other_methods": {"about": "Enthalpy at 298 K, partly from measurement. The gases and the solid's free atoms are in each method, in Gaussians, with rev-vdW-DF2's vibrations. The atoms condense by their elements' measured enthalpies of sublimation (CRC Handbook, 2000), and a compound forms from its elements in rev-vdW-DF2. It has no spin–orbit coupling, whose lowering of a heavy atom would put deposition further downhill. No rate or simulation uses it. Against the tabulated enthalpies of 12 reductions of gaseous halides and oxides by H₂, the mean absolute error was 0.46 eV (20% of the mean size) in ωB97M-V, 0.55 (23%) in ωB97M(2) and 0.35 (15%) in CCSD(T). So ωB97M-V missed our pass mark (0.5 eV and 15%). On the 26 reactions by which the slabs' methods were checked, the mean absolute error was 0.72 eV (21% of the mean size) in ωB97M-V, 0.85 (25%) in ωB97M(2) and 0.32 (9.4%) in CCSD(T). On the 3 that burn ligands, the mean absolute error was 1.68 eV (2.7% of the mean size) in ωB97M-V, 1.68 (2.7%) in ωB97M(2) and 0.32 (2.1%) in CCSD(T) (on the 1 that gave a value). No scored case had Rh or Ir. The double hybrid ωB97M(2) can break down on Ni and Co complexes: it gives 4.0 eV for Ni(CO)4 → Ni + 4 CO, over twice CCSD(T)'s 1.9. No scored case had Co.", "enthalpy_at_25_°C_eV": {"CCSD(T)": 1.86, "ωB97M-V": 0.74, "ωB97M(2)": 4.01}}}, "doses": [{"dose": "Ni(CO)4", "sum": "Ni(CO)4(g) → Ni(s) + 4 CO(g)", "steps": [{"step": "Ni(CO)4(g) → Ni(CO)4*", "rev-vdW-DF2": [-2.75, 0.0, 3.8, 3.7, 3.7], "r²SCAN+rVV10": [-3.07, 0.0, 3.8, 3.7, 3.7], "optB88-vdW": [-2.69, 0.0, 3.8, 3.7, 3.7], "RPBE": [-1.13, 0.0, 3.8, 3.7, 3.7]}, {"step": "Ni(CO)4* → Ni(CO)3* + CO*", "note": "Its lowest proposed path had no saddle. Any further barrier is the height of a pose on that path over the lowest one.", "rev-vdW-DF2": [-1.15, 0.0, 13.0, 13.1, 13.1], "r²SCAN+rVV10": [-1.12, 0.0, 13.0, 13.1, 13.1], "optB88-vdW": [-1.01, 0.0, 13.0, 12.9, 12.7], "RPBE": [-0.65, 0.03, 11.1, 11.1, 11.1], "log10_prefactor": 13.1}, {"step": "Ni(CO)3* → Ni(CO)2* + CO*", "note": "Its lowest proposed path had no saddle. Any further barrier is the height of a pose on that path over the lowest one.", "rev-vdW-DF2": [-0.18, 0.0, 13.0, 13.1, 13.1], "r²SCAN+rVV10": [0.09, 0.09, 11.8, 12.0, 12.2], "optB88-vdW": [-0.14, 0.0, 13.0, 13.1, 13.1], "RPBE": [-0.3, 0.0, 13.0, 13.1, 13.1], "log10_prefactor": 13.1}, {"step": "Ni(CO)2* → Ni(CO)* + CO*", "rev-vdW-DF2": [0.11, 0.24, 9.8, 10.3, 10.6], "r²SCAN+rVV10": [0.1, 0.2, 10.2, 10.6, 10.9], "optB88-vdW": [0.04, 0.17, 10.5, 10.8, 11.1], "RPBE": [0.01, 0.18, 10.4, 10.8, 11.0], "bonds_at_the_saddle": "Ni–O 3.23 Å", "log10_prefactor": 12.4}, {"step": "Ni(CO)* → Ni* + CO*", "rev-vdW-DF2": [-0.03, 0.09, 11.7, 11.9, 12.0], "r²SCAN+rVV10": [0.11, 0.16, 11.0, 11.3, 11.5], "optB88-vdW": [-0.06, 0.06, 12.0, 12.1, 12.2], "RPBE": [-0.14, 0.01, 12.6, 12.6, 12.6], "bonds_at_the_saddle": "Ni–C 2.98 Å", "log10_prefactor": 12.7}, {"step": "CO* → CO(g)", "times": "4", "rev-vdW-DF2": [2.01, 2.01, -4.7, -1.1, 1.4], "r²SCAN+rVV10": [2.03, 2.03, -4.9, -1.3, 1.2], "optB88-vdW": [1.93, 1.93, -3.9, -0.4, 2.0], "RPBE": [1.48, 1.48, 1.0, 3.6, 5.4], "log10_prefactor": 16.5}, {"step": "Ni* → Ni(s)", "reaction_energy_eV": {"rev-vdW-DF2": -1.17, "r²SCAN+rVV10": -1.26, "optB88-vdW": -1.11, "RPBE": -1.05}}]}]}, "competing_reactions": {"fastest_steps_of_each_reactant_and_ligand": {"Ni(CO)4*": [{"step": "Ni(CO)4* → Ni(CO)3* + CO*", "values": "as above"}, {"step": "Ni(CO)4* → Ni(CO)4(g)", "rev-vdW-DF2": [2.75, 2.75, -11.8, -6.8, -3.3], "r²SCAN+rVV10": [3.07, 3.07, -15.1, -9.6, -5.7], "optB88-vdW": [2.69, 2.69, -11.1, -6.2, -2.8], "RPBE": [1.13, 1.13, 5.5, 7.5, 8.9], "log10_prefactor": 17.4}], "HI*": [{"step": "HI* → H* + I*, with no saddle by assumption", "note": "Many starts of HI* fell apart as they relaxed on the learned potential PET-MAD, so the simulation lets it split and rejoin with no saddle, beside any path that has one. DFT didn't test that.", "reaction_energy_eV": {"rev-vdW-DF2": -1.99, "r²SCAN+rVV10": -2.26, "optB88-vdW": -1.96, "RPBE": -1.89}}, {"step": "HI* → HI(g)", "rev-vdW-DF2": [0.61, 0.61, 8.7, 9.7, 10.4], "r²SCAN+rVV10": [0.66, 0.66, 8.1, 9.2, 10.0], "optB88-vdW": [0.59, 0.59, 8.9, 9.8, 10.5], "RPBE": [-0.05, 0.0, 13.0, 13.1, 13.1], "log10_prefactor": 15.0}], "H2*": [{"step": "H2* → 2 H*", "rev-vdW-DF2": [-0.82, 0.07, 13.0, 13.1, 13.1], "r²SCAN+rVV10": [-0.85, 0.07, 13.0, 13.1, 13.1], "optB88-vdW": [-0.79, 0.1, 12.8, 12.9, 12.9], "RPBE": [-0.76, 0.09, 12.9, 13.0, 13.0], "bonds_at_the_saddle": "H–H 1.13 Å", "log10_prefactor": 13.7}, {"step": "H2* → H2(g)", "rev-vdW-DF2": [0.26, 0.26, 11.8, 12.2, 12.4], "r²SCAN+rVV10": [0.35, 0.35, 10.9, 11.4, 11.7], "optB88-vdW": [0.2, 0.2, 12.5, 12.7, 12.9], "RPBE": [0.0, 0.0, 13.0, 13.1, 13.1], "log10_prefactor": 14.4}], "CO*": [{"step": "CO* → CO(g)", "values": "as above"}, {"step": "CO* → C* + O*", "rev-vdW-DF2": [1.17, 2.83, -17.4, -12.2, -8.6], "r²SCAN+rVV10": [1.05, 2.79, -17.0, -11.9, -8.3], "optB88-vdW": [1.19, 2.84, -17.6, -12.3, -8.7], "RPBE": [1.51, 3.11, -20.4, -14.7, -10.7], "bonds_at_the_saddle": "C–O 1.83 Å", "log10_prefactor": 12.7}]}, "the_precursor_alone": {"about": "One dose and purge of the precursor on the clean face at 400 °C, in rev-vdW-DF2's simulation.", "gases_given_off_less_taken_up_per_nm2": {"CO(g)": 620000, "Ni(CO)4(g)": -160000}, "left_on_each_nm2": {}, "one_of_its_routes": "Ni(CO)4(g) → Ni(s) + 4 CO(g)", "steps": [{"step": "Ni(CO)4(g) → Ni(CO)4*", "values": "as above"}, {"step": "Ni(CO)4* → Ni(CO)3* + CO*", "values": "as above"}, {"step": "Ni(CO)3* → Ni(CO)2* + CO*", "values": "as above"}, {"step": "Ni(CO)2* → Ni(CO)* + CO*", "values": "as above"}, {"step": "Ni(CO)* → Ni* + CO*", "values": "as above"}, {"step": "CO* → CO(g)", "times": "4", "values": "as above"}, {"step": "Ni* → Ni(s)", "values": "as above"}]}, "by_thermodynamics": {"about": "Each reactant's most favourable overall reaction by itself or with the film, whatever its rate, among the calculated solids and this network's gases, by rev-vdW-DF2's free energy at 300 °C.", "Ni(CO)4": {"reaction": "Ni(CO)4(g) → Ni(s) + 2 C(s) + 2 CO2(g)", "electronic energy, and free energy at 200, 300 and 400 °C with each gas at 1 bar, in eV": {"rev-vdW-DF2": [-2.22, -2.36, -2.4, -2.44], "r²SCAN+rVV10": [-2.35, -2.49, -2.53, -2.57], "optB88-vdW": [-2.1, -2.24, -2.28, -2.31], "RPBE": [-1.62, -1.76, -1.8, -1.84]}, "agreement": "The functionals agree on the sign at 300 °C, where they differ by up to 0.73 eV, or 32% of its mean size."}, "HI": {"reaction": "1/2 Ni(s) + HI(g) → 1/2 NiI2(s) + 1/2 H2(g)", "electronic energy, and free energy at 200, 300 and 400 °C with each gas at 1 bar, in eV": {"rev-vdW-DF2": [-0.57, -0.11, -0.03, 0.06], "r²SCAN+rVV10": [-0.88, -0.43, -0.34, -0.26], "optB88-vdW": [-0.7, -0.25, -0.16, -0.08], "RPBE": [-0.14, 0.31, 0.4, 0.48]}, "agreement": "The functionals disagree on the sign at 300 °C, where they differ by up to 0.74 eV, or 318% of its mean size."}, "H2": "none"}, "decomposition_in_the_gas": {"method": "Single points in Gaussian bases in our DFT code, on PBE0-D3(BJ) structures, for the single steps that a search with the learned potential OrbMol-v2 found likeliest. Saddles have transition-state theory's rates, and bonds that break without one a ceiling, from rejoining at every collision. The rates are for 10 Pa of the vapour in 100 Pa of N2, and are forward ones alone, so less is lost where the products rejoin. Surfaces, chains and routes of several steps aren't counted, and can be far faster. Against 5 measured rates of silanes' and aluminium alkyls' eliminations at high pressure, the rates were off by a mean factor of 18.1 in ωB97M-V, 19.8 in PBE0-D3(BJ) and 86.0 in r²SCAN-D4. As free-energy barriers, in ωB97M-V, 8 differences between them of over 0.2 eV (0.68 on average) were 29% off, and 100% had the right sign. So ωB97M-V missed our pass mark (tenfold, with differences under 50% off and 85% right in sign). No transition metal's rate was checked, nor the slowing at low pressure. These rates aren't in the simulation.", "Ni(CO)4": {"fastest_at_400_°C": "Ni(CO)4 → Ni(CO)3 + CO", "doubts": ["Some of these results are doubtful; see the notes after them."], "log10 of a ceiling on the calculated channels' forward rate per second at 200, 300 and 400 °C": {"ωB97M-V": [4.4, 5.4, 6.0], "PBE0-D3(BJ)": [3.4, 4.7, 5.5], "r²SCAN-D4": [1.8, 3.6, 4.7], "ωB97M(2)": [0.3, 2.5, 3.9], "CCSD(T)": [2.6, 4.2, 5.1]}, "notes_on_the_results": {"doubts": ["ωB97M-V's energy of Ni(CO)4 → Ni(CO)3 + CO is 29 kJ/mol below CCSD(T)'s 131 (both electronic), so the main value is unsure."]}}, "HI": {"fastest_at_400_°C": "HI → H + I", "log10 of a ceiling on the calculated channels' forward rate per second at 200, 300 and 400 °C": {"ωB97M-V": [-24.1, -18.8, -15.0], "PBE0-D3(BJ)": [-24.3, -18.9, -15.1], "r²SCAN-D4": [-24.6, -19.2, -15.3], "ωB97M(2)": [-24.9, -19.4, -15.6], "CCSD(T)": [-25.1, -19.6, -15.7]}}, "H2": {"fastest_at_400_°C": "H2 → 2 H", "log10 of a ceiling on the calculated channels' forward rate per second at 200, 300 and 400 °C": {"ωB97M-V": [-39.8, -31.6, -25.8], "PBE0-D3(BJ)": [-38.0, -30.1, -24.5], "r²SCAN-D4": [-39.4, -31.3, -25.6], "ωB97M(2)": [-39.8, -31.6, -25.8], "CCSD(T)": [-40.2, -31.9, -26.1]}}}}, "simulated_growth": {"about": "Simulated every 25 °C. Growth is the metal's atoms a nm² in the last cycle, and counts from 0.15. It's unlimited, as in chemical vapour deposition, if it's over 30 or if a dose of the precursor by itself still deposits over a quarter as much after 200 to 1,900 s of it, on the shared steps, which lack any traps or routes that this cycle's add. That deposit may then still be changing, by tenfold or more. What one reactant deposits otherwise is named at about that share, and etching is a net loss of the metal. Such rates assume an endless supply of gas. Self-limited growth needn't be saturated, since the cycle may clear the residues that stop a reactant by itself. A window is where growth is self-limited, the metal's share of the deposit is within 9 at.% of the film's, the precursor doesn't go on depositing with its residues, and no foreign solid is named. One is named only if it's favoured at the end of every dose (in unlimited growth, of the precursor's), among the elements and the incomplete set of compounds, nearly all binary, that were calculated. The face also has to hold over one atom a nm² of each of its foreign elements, even if only in whole ligands, so a solid may be favoured within a window too. Of several, the one that gains most for each of its atoms is named, though another may be more stable. All four functionals put every checked deposition from a halide, a carbonyl or RuO4 too far uphill, by about half of its enthalpy's mean size, so a lack of growth, or etching, may be false even where they agree.", "doubt": "With no Hubbard U, rev-vdW-DF2 forms NiO from its elements with a static energy of -1.50 eV, 40% less in size than r²SCAN+rVV10's -2.51, so it may miss an oxide. The precursor's carbon has no sink in the model's main runs, so any that stays shuts the face, and limits the growth by assumption. A lack of deposition by the precursor alone, or a window's upper end, is therefore no sign that it's stable. In the other limit, if its carbon can also become graphite with no barrier, which may be too easy, the precursor alone first goes on depositing at 75 °C in rev-vdW-DF2. Only bare C atoms and chains become graphite, so any other fragments can jam the face, and delay that by over 100 K. Whether rev-vdW-DF2 has a window rests on which adsorbates are assumed to crowd each other.", "rev-vdW-DF2": {"outcomes": {"50 °C": "no growth of Ni", "75 to 475 °C": "unlimited growth", "500 to 650 °C": "unlimited growth, with solid C favoured"}, "°C": [100, 150, 200, 250, 300, 350, 400], "Ni in a cycle": [3.4, 130, 2200, 22000, 120000, 160000, 160000], "Ni from the precursor alone, with no sink for its carbon": [3.4, 130, 2200, 22000, 120000, 160000, 160000], "Ni from the precursor alone, if its residues can form solids, and its carbon graphite, with no barrier": [3.4, 130, 2200, 22000, 120000, 160000, 160000], "C left in broken ligands by its first dose": [0, 0, 0, 0, 0, 0, 0], "at_50_°C_where_the_cycles_give_no_growth": {"left_on_each_nm2": {"CO*": 9.5, "H*": 6.4, "I*": 5.8}, "most_limiting_step": "CO* → CO(g), in the dose and purge of Ni(CO)4. Its barrier on the bare face is 2.01 eV. Made ten times faster both ways, it raises the growth a few cycles later from 0.029 to 0.2, the most of 9 tried that pile up no residue. Over the last 20 of 200 more cycles the mean growth is 0.2 with that haste, and 0.029 without."}}, "r²SCAN+rVV10": {"outcomes": {"50 °C": "no growth of Ni, with solid NiI2 favoured", "75 to 150 °C": "unlimited growth, with solid C favoured", "175 to 475 °C": "unlimited growth", "500 to 650 °C": "unlimited growth, with solid C favoured"}, "°C": [100, 150, 200, 250, 300, 350, 400], "Ni in a cycle": [1.3, 44, 870, 9500, 64000, 160000, 160000], "Ni from the precursor alone, with no sink for its carbon": [1.3, 44, 870, 9500, 64000, 160000, 160000], "Ni from the precursor alone, if its residues can form solids, and its carbon graphite, with no barrier": [1.3, 44, 870, 9500, 64000, 160000, 160000], "C left in broken ligands by its first dose": [0, 0, 0, 0, 0, 0, 0], "at_50_°C_where_the_cycles_give_no_growth": {"left_on_each_nm2": {"H*": 18, "CO*": 9.5, "I*": 6.9}, "most_limiting_step": "CO* → CO(g), in the dose and purge of Ni(CO)4. Its barrier on the bare face is 2.03 eV. Made ten times faster both ways, it raises the growth a few cycles later from 0.027 to 0.18, the most of 9 tried that pile up no residue. Over the last 20 of 200 more cycles the mean growth is 0.18 with that haste, and 0.027 without."}}, "optB88-vdW": {"outcomes": {"50 °C": "no growth of Ni", "75 to 475 °C": "unlimited growth", "500 to 625 °C": "unlimited growth, with solid C favoured", "650 °C": "unlimited growth"}, "°C": [100, 150, 200, 250, 300, 350, 400], "Ni in a cycle": [10, 350, 5400, 47000, 160000, 160000, 160000], "Ni from the precursor alone, with no sink for its carbon": [10, 350, 5400, 47000, 160000, 160000, 160000], "Ni from the precursor alone, if its residues can form solids, and its carbon graphite, with no barrier": [10, 350, 5400, 47000, 160000, 160000, 160000], "C left in broken ligands by its first dose": [0, 0, 0, 0, 0, 0, 0], "at_50_°C_where_the_cycles_give_no_growth": {"left_on_each_nm2": {"CO*": 9.5, "I*": 5.8, "H*": 0.86}, "most_limiting_step": "CO* → CO(g), in the dose and purge of Ni(CO)4. Its barrier on the bare face is 1.93 eV. Made ten times faster both ways, it raises the growth a few cycles later from 0.11 to 0.73, the most of 10 tried that pile up no residue. Over the last 20 of 200 more cycles the mean growth is 0.73 with that haste, and 0.11 without."}}, "RPBE": {"outcomes": {"50 to 650 °C": "unlimited growth"}, "°C": [100, 150, 200, 250, 300, 350, 400], "Ni in a cycle": [740, 12000, 80000, 170000, 170000, 160000, 150000], "Ni from the precursor alone, with no sink for its carbon": [740, 12000, 80000, 170000, 170000, 160000, 160000], "Ni from the precursor alone, if its residues can form solids, and its carbon graphite, with no barrier": [740, 12000, 80000, 170000, 170000, 160000, 160000], "C left in broken ligands by its first dose": [0, 0, 0, 0, 0, 0, 0]}, "rev-vdW-DF2, if every adsorbate crowds every other": {"50 °C": "self-limited growth", "75 to 525 °C": "unlimited growth", "550 to 650 °C": "unlimited growth, with solid C favoured"}, "rev-vdW-DF2, if a metal atom can join or leave the film with one halogen, as at a kink": {"50 °C": "no growth of Ni", "75 to 475 °C": "unlimited growth", "500 to 650 °C": "unlimited growth, with solid C favoured"}}, "one_simulated_cycle": {"about": "Cycle 22 of rev-vdW-DF2's simulation at 75 °C, on each nm². Only the largest amounts are given.", "doses": [{"dose": "Ni(CO)4", "gases_given_off_less_taken_up": {"CO(g)": 1.5, "Ni(CO)4(g)": -0.38, "H2(g)": 0.37}, "left_after_its_purge": {"CO*": 9.5, "I*": 5.7, "H*": 0.69}}, {"dose": "HI", "gases_given_off_less_taken_up": {"HI(g)": -28000, "I2(g)": 14000, "H2(g)": 14000}, "left_after_its_purge": {"CO*": 9.5, "I*": 6.0, "H*": 1.4}}, {"dose": "H2", "gases_given_off_less_taken_up": {"HI(g)": 0.36, "H2(g)": -0.19}, "left_after_its_purge": {"CO*": 9.5, "I*": 5.7, "H*": 1.4}}]}, "simulated_window_up_to_400_°C": {"rev-vdW-DF2": "none", "r²SCAN+rVV10": "none", "optB88-vdW": "none", "RPBE": "none", "agreement": "No functional has one.", "rev-vdW-DF2, if every adsorbate crowds every other": "50 °C", "rev-vdW-DF2, if a metal atom can join or leave the film with one halogen, as at a kink": "none", "solids_within_a_cycle": "At 75 °C rev-vdW-DF2 favours solid NiI2 after HI, by 0.05 eV an atom. The model keeps such atoms on top, for another dose to remove, so a real film may be less pure, or that solid."}}